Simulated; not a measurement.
{"molecule": "BH2(NHMe)", "what": "How (methylamino)borane ionises, takes up an electron and breaks into ions, in the gas", "formula": "CH6BN", "ligands": {"NHMe": "methylamido"}, "about": "Each species is calculated as one molecule in vacuum, in its lowest form found. Molecules are chosen to fill series, and some have never been made.", "series": ["The ions of MH2(NHMe), in the gas", "The ions of B(NHMe)X2, in the gas", "The ions of BH2X, in the gas", "The ions of BH₃₋ₙ(NHMe)ₙ, in the gas", "Ions by the loss of H from MH2(NHMe), in the gas", "Ions by the loss of X from B(NHMe)X2, in the gas", "Ions by the loss of H from BH2X, in the gas", "Ions by the loss of H from BH₃₋ₙ(NHMe)ₙ, in the gas", "Ions by the loss of NHMe from MH2(NHMe), in the gas", "Ions by the loss of NHMe from B(NHMe)X2, in the gas", "Ions by the loss of X from BH2X, in the gas", "Ions by the loss of NHMe from BH₃₋ₙ(NHMe)ₙ, in the gas"], "method": {"program": "PySCF 2.15.1, with density fitting. Our own code converges most of its orbitals, by direct minimisation, moves the atoms, and does some of its sums in a faster order.", "structures": "Relaxed in ωB97X-D3(BJ) and def2-TZVP (def2-SVP on C and H past 12 atoms), with core potentials beyond Kr, and with diffuse s and p functions for an anion. Differences of its forces gave the harmonic vibrations. Hirshfeld's charges and spins rest on spherical, spin-restricted Hartree–Fock atoms in their ground configurations, with fractional fillings.", "search": "A neutral's shapes, conformers and spins were searched with the learned potential OrbMol-v2, and then with DFT. Each ion was relaxed in its likely spins, first in def2-SVP, from the neutral's structure, from forms that the potential proposed and, with up to 8 atoms, from stretched and bent ones. It's the lowest form that any start reached, even if its bonds changed. Other isomers weren't searched for, and may lie lower.", "energies": "Differences of single points on those structures, with all electrons and scalar relativity (X2C), in x2c-TZVPPall with diffuse s, p and d functions (on H, x2c-TZVPall with a diffuse s). Each electronic state is the lowest found in ωB97X-D3(BJ), and the other methods start from it. Open shells are unrestricted, and so is a singlet where that was found to lower it. The main method is ωB97M-V, whose VV10 term is added after convergence, and B2GP-PLYP is a double hybrid. Each species has the spin that is lowest in ωB97M-V, unless all three other functionals put another lower. PBE0, and r²SCAN more so, tend to spread a hole or an extra electron too widely, which makes such ions too stable. An anion counts only if it holds its electron, in ωB97M-V and at its own structure, since the energy of one that doesn't depends on the basis.", "CCSD(T)": "On BHandHLYP's determinant of the same state, in x2c-QZVPPall with diffuse s to f functions (on H, x2c-TZVPPall with diffuse s and p). The empty orbitals are cut to the natural ones with fillings over about 10⁻⁴, and MP2 adds the rest. The valence is correlated, with the outer core of groups 1 to 12 and the filled d shell of groups 13 and 14. It isn't extrapolated to a complete basis.", "shared_terms": "Every method's value includes the same spin–orbit shift, from two-component X2C with Boettger's screening, in a split-valence basis, with 30% exact and 70% non-collinear Slater exchange, whose spin part is scaled where a transition metal's spin would otherwise change. In tests that scaling itself lowered a state by up to 0.14 eV (2% of an ionisation energy), and which states had it isn't recorded. The shift can also miss much of a degenerate level's lowering, which matters most in small radicals of heavy metals. Adiabatic values and thresholds are for 0 K, with the same unscaled zero-point energies. Vertical ones have none. An affinity is positive where the anion lies below the neutral.", "neutrals_whose_search_was_refined_in_PBE0-D3(BJ)_in_dft": ["BH2(NHMe)", "BH2", "NHMe"]}, "checks_against_measurements": ["On 58 measured vertical ionisation energies of main-group molecules (all closed-shell, and mostly halides, hydrides and organics), ωB97M-V is off by a mean of 0.14 eV (1.3%), which passes the limit of 3% that was set beforehand, as do its trends. Its mean signed error is -0.7%, and its largest is 0.64 eV. Its differences between related molecules are 8% off, and 123 of the 123 that are clearly not zero have the right sign. The other methods' mean errors are PBE0-D3(BJ) 2.6% on 58, r²SCAN-D4 3.9% on 58, B2GP-PLYP-D3(BJ) 1.5% on 58, CCSD(T) 0.8% on 57.", "On 34 measured adiabatic ionisation energies of main-group molecules (mostly small hydrides, halides and alkyls, and none of Ga, In, Sn or Zn), ωB97M-V is off by a mean of 0.16 eV (1.6%), which passes the limit of 3% that was set beforehand, as do its trends. It had no case like this one, so this counts as unchecked.", "On 16 measured thresholds of dissociative ionisation (of halomethanes, three hydrides and three carbonyls), ωB97M-V is off by a mean of 0.25 eV (2.1%), which passes the limit of 3% that was set beforehand, as do its trends. It had no case like this one, so this counts as unchecked.", "Vertical affinities and the other thresholds have no check of their own."], "check_of_the_search": "120 of these molecules, of up to 25 atoms, were drawn at random and calculated again from other starts, with twice the search. Of 63 main-group ones, 59 kept their ionisation energies and adiabatic affinity within 0.05 eV (about 0.5% of an ionisation energy), and in 1 a value changed by over 0.2 eV or only one search found the ion. Of 57 with a transition metal, 54 kept their ionisation energies and adiabatic affinity within 0.05 eV (about 0.5% of an ionisation energy), and in none a value changed by over 0.2 eV or only one search found the ion.", "check_in_a_second_code": "Psi4 1.11 repeated ωB97M-V's single points for 56 small molecules drawn at random, from its own first guess and with no search for the electronic state. Of 99 adiabatic ionisation energies and affinities, 88 agree within 0.02 eV (about 0.2% of an ionisation energy, or 1% of an affinity), and 9 differ by over 0.1 eV. In 8 of those Psi4's total energies are the higher, as they would be if it stopped in a higher state. The median difference is 0.3 meV. ", "doubts": ["Some of these results are doubtful; see the notes after them."], "ionisation": {"vertical_ionisation_energy": {"eV": {"ωB97M-V": 10.28, "PBE0-D3(BJ)": 10.17, "r²SCAN-D4": 10.11, "B2GP-PLYP-D3(BJ)": 10.28, "CCSD(T)": 10.38}, "agreement": "They agree on its sign, and span 0.27 eV (3% of ωB97M-V's).", "of_which_eV": {"spin–orbit": 0.0}}, "adiabatic_ionisation_energy": {"eV": {"ωB97M-V": 9.73, "PBE0-D3(BJ)": 9.6, "r²SCAN-D4": 9.49, "B2GP-PLYP-D3(BJ)": 9.73, "CCSD(T)": 9.84}, "agreement": "They agree on its sign, and span 0.35 eV (4% of ωB97M-V's).", "of_which_eV": {"zero-point": -0.11, "spin–orbit": 0.0}}, "the_ion's_relaxation_from_the_neutral's_structure_in_ωB97M-V_eV": -0.44, "the_orbital_that_is_emptied_in_ωB97M-V": {"percent_on": {"N 2p": 66, "B 2p": 14, "H 1s": 12, "C 2p": 6}, "rms_radius_Å": 1.4, "without_that_electron_it_is_a": "doublet"}}, "attachment": {"notes": ["At the neutral's structure, BH2(NHMe)⁻ isn't bound in these calculations, so no vertical affinity is given.", "No form of BH2(NHMe)⁻ was found that holds its electron and lies less than 1 eV above BH2(NHMe), in ωB97X-D3(BJ) and without zero-point energy."]}, "breaking": {"a_threshold_is": "The least energy that an electron has to bring, for two parts at rest in their lowest forms. An ion can appear later than that, since no barrier or rate of breaking is calculated, and attachment happens only at the molecule's resonances, which aren't calculated either. A negative threshold means that the step gives out energy. To break a bond into neutrals or an ion pair, an electron usually has to excite the molecule first, which can take several eV more than the energy given. Only the breaks that are listed were calculated, and another, such as one within a ligand or the loss of H2 or HX, may need less.", "breaks": [{"parts": [{"species": "BH(NHMe)", "name": "hydrido(methylamido)boron", "spins": {"BH(NHMe)": "doublet", "BH(NHMe)⁺": "singlet", "BH(NHMe)⁻": "singlet"}, "in_ωB97M-V_eV": {"adiabatic ionisation energy": 6.5, "adiabatic electron affinity": 0.0}}, {"species": "H", "name": "hydrogen atom", "spins": {"H": "doublet", "H⁺": "singlet", "H⁻": "singlet"}, "in_ωB97M-V_eV": {"adiabatic ionisation energy": 13.45, "adiabatic electron affinity": 0.76}}], "thresholds": [{"bond dissociation energy at 0 K": "BH2(NHMe) → BH(NHMe) + H", "eV": {"ωB97M-V": 4.57, "PBE0-D3(BJ)": 4.34, "r²SCAN-D4": 4.29, "B2GP-PLYP-D3(BJ)": 4.45, "CCSD(T)": 4.52}, "agreement": "They agree on its sign, and span 0.28 eV (6% of ωB97M-V's).", "of_which_eV": {"zero-point": -0.31, "spin–orbit": 0.0}}, {"dissociative ionisation": "e⁻ + BH2(NHMe) → BH(NHMe)⁺ + H + 2 e⁻", "eV": {"ωB97M-V": 11.06, "PBE0-D3(BJ)": 11.09, "r²SCAN-D4": 11.12, "B2GP-PLYP-D3(BJ)": 11.03, "CCSD(T)": 11.15}, "agreement": "They agree on its sign, and span 0.12 eV (1% of ωB97M-V's).", "of_which_eV": {"zero-point": -0.3, "spin–orbit": 0.0}, "dissociation_energy_of_BH2(NHMe)⁺_into_these_in_ωB97M-V_eV": 1.33}, {"dissociative ionisation": "e⁻ + BH2(NHMe) → BH(NHMe) + H⁺ + 2 e⁻", "eV": {"ωB97M-V": 18.02, "PBE0-D3(BJ)": 17.97, "r²SCAN-D4": 17.9, "B2GP-PLYP-D3(BJ)": 18.03, "CCSD(T)": 18.12}, "agreement": "They agree on its sign, and span 0.22 eV (1% of ωB97M-V's).", "of_which_eV": {"zero-point": -0.31, "spin–orbit": 0.0}, "dissociation_energy_of_BH2(NHMe)⁺_into_these_in_ωB97M-V_eV": 8.29}, {"dissociative attachment": "e⁻ + BH2(NHMe) → BH(NHMe)⁻ + H", "eV": {"ωB97M-V": 4.57, "PBE0-D3(BJ)": 4.49, "r²SCAN-D4": 4.49, "B2GP-PLYP-D3(BJ)": 4.6, "CCSD(T)": 4.5}, "agreement": "They agree on its sign, and span 0.11 eV (2% of ωB97M-V's).", "of_which_eV": {"zero-point": -0.37, "spin–orbit": 0.0}}, {"dissociative attachment": "e⁻ + BH2(NHMe) → BH(NHMe) + H⁻", "eV": {"ωB97M-V": 3.81, "PBE0-D3(BJ)": 3.75, "r²SCAN-D4": 3.61, "B2GP-PLYP-D3(BJ)": 3.94, "CCSD(T)": 3.8}, "agreement": "They agree on its sign, and span 0.33 eV (9% of ωB97M-V's).", "of_which_eV": {"zero-point": -0.31, "spin–orbit": 0.0}}, {"ion pair": "e⁻ + BH2(NHMe) → BH(NHMe)⁺ + H⁻ + e⁻", "eV": {"ωB97M-V": 10.3, "PBE0-D3(BJ)": 10.51, "r²SCAN-D4": 10.44, "B2GP-PLYP-D3(BJ)": 10.52, "CCSD(T)": 10.43}, "agreement": "They agree on its sign, and span 0.22 eV (2% of ωB97M-V's).", "of_which_eV": {"zero-point": -0.3, "spin–orbit": 0.0}}]}, {"parts": [{"species": "BH2", "name": "boron dihydride", "spins": {"BH2": "doublet", "BH2⁺": "singlet", "BH2⁻": "triplet"}, "in_ωB97M-V_eV": {"adiabatic ionisation energy": 8.16, "adiabatic electron affinity": 0.27}}, {"species": "NHMe", "name": "methylaminyl radical", "spins": {"NHMe": "doublet", "NHMe⁺": "singlet", "NHMe⁻": "singlet"}, "in_ωB97M-V_eV": {"adiabatic ionisation energy, to NHMe⁺ (rearranged)": 5.94, "adiabatic electron affinity": 0.39}, "notes": ["NHMe⁺ has 1 stretched or broken C–H bond (2.00 Å) and 1 new N–H contact at a bonding distance (1.02 Å).", "In the search's def2-SVP, the lowest form with the neutral's bonds is a triplet 3.9 eV higher, which may not be a minimum."]}], "thresholds": [{"bond dissociation energy at 0 K": "BH2(NHMe) → BH2 + NHMe", "eV": {"ωB97M-V": 5.91, "PBE0-D3(BJ)": 5.74, "r²SCAN-D4": 5.55, "B2GP-PLYP-D3(BJ)": 5.79, "CCSD(T)": 5.85}, "agreement": "They agree on its sign, and span 0.36 eV (6% of ωB97M-V's).", "of_which_eV": {"zero-point": -0.36, "spin–orbit": 0.0}}, {"dissociative ionisation": "e⁻ + BH2(NHMe) → BH2⁺ + NHMe + 2 e⁻", "eV": {"ωB97M-V": 14.07, "PBE0-D3(BJ)": 14.17, "r²SCAN-D4": 14.1, "B2GP-PLYP-D3(BJ)": 14.0, "CCSD(T)": 14.07}, "agreement": "They agree on its sign, and span 0.17 eV (1% of ωB97M-V's).", "of_which_eV": {"zero-point": -0.29, "spin–orbit": 0.0}, "dissociation_energy_of_BH2(NHMe)⁺_into_these_in_ωB97M-V_eV": 4.34}, {"dissociative ionisation": "e⁻ + BH2(NHMe) → BH2 + NHMe⁺ (rearranged) + 2 e⁻", "eV": {"ωB97M-V": 11.85, "PBE0-D3(BJ)": 11.84, "r²SCAN-D4": 11.75, "B2GP-PLYP-D3(BJ)": 11.75, "CCSD(T)": 11.81}, "agreement": "They agree on its sign, and span 0.10 eV (1% of ωB97M-V's).", "of_which_eV": {"zero-point": -0.22, "spin–orbit": 0.0}, "dissociation_energy_of_BH2(NHMe)⁺_into_these_in_ωB97M-V_eV": 2.12}, {"dissociative attachment": "e⁻ + BH2(NHMe) → BH2⁻ + NHMe", "eV": {"ωB97M-V": 5.64, "PBE0-D3(BJ)": 5.34, "r²SCAN-D4": 5.07, "B2GP-PLYP-D3(BJ)": 5.65, "CCSD(T)": 5.59}, "agreement": "They agree on its sign, and span 0.58 eV (10% of ωB97M-V's).", "of_which_eV": {"zero-point": -0.39, "spin–orbit": 0.0}}, {"dissociative attachment": "e⁻ + BH2(NHMe) → BH2 + NHMe⁻", "eV": {"ωB97M-V": 5.52, "PBE0-D3(BJ)": 5.47, "r²SCAN-D4": 5.3, "B2GP-PLYP-D3(BJ)": 5.43, "CCSD(T)": 5.42}, "agreement": "They agree on its sign, and span 0.22 eV (4% of ωB97M-V's).", "of_which_eV": {"zero-point": -0.42, "spin–orbit": 0.0}}, {"ion pair": "e⁻ + BH2(NHMe) → BH2⁻ + NHMe⁺ (rearranged) + e⁻", "eV": {"ωB97M-V": 11.58, "PBE0-D3(BJ)": 11.43, "r²SCAN-D4": 11.26, "B2GP-PLYP-D3(BJ)": 11.61, "CCSD(T)": 11.55}, "agreement": "They agree on its sign, and span 0.35 eV (3% of ωB97M-V's).", "of_which_eV": {"zero-point": -0.24, "spin–orbit": 0.0}}]}], "notes": ["In ωB97M-V the lowest dissociative ionisation here is e⁻ + BH2(NHMe) → BH(NHMe)⁺ + H + 2 e⁻, at 11.06 eV. It's the lowest in the other methods too.", "In ωB97M-V the lowest dissociative attachment here is e⁻ + BH2(NHMe) → BH(NHMe) + H⁻, at 3.81 eV. It's the lowest in the other methods too."]}, "structures": [{"species": "BH2(NHMe)", "spin": "singlet", "in_ωB97X-D3(BJ)": {"parts": [{"part": "B", "count": 1, "Hirshfeld_charge_e": 0.11}, {"part": "H", "count": 2, "distances_Å": {"B–H": 1.198}, "Hirshfeld_charge_e": -0.07}, {"part": "NHMe", "count": 1, "distances_Å": {"B–N": 1.388}, "Hirshfeld_charge_e": 0.02}], "angles_degrees": {"H–B–H": [122], "H–B–N": [119]}, "zero_point_energy_eV": 2.099, "atoms_Å": "B 0.000 0.000 0.000; H 0.035 0.759 0.926; H -0.779 -0.910 -0.051; C 0.996 -0.632 -2.249; N 0.891 0.182 -1.048; H 1.987 -1.087 -2.336; H 0.254 -1.428 -2.202; H 0.810 -0.038 -3.150; H 1.548 0.946 -1.012"}}, {"species": "BH2(NHMe)⁺", "spin": "doublet", "⟨S²⟩_in_ωB97M-V": 0.76, "starts_relaxed": {"by the learned potential": 22, "by DFT": 2}, "in_ωB97X-D3(BJ)": {"parts": [{"part": "B", "count": 1, "Hirshfeld_charge_e": 0.35, "Hirshfeld_spin": 0.07}, {"part": "H", "count": 2, "distances_Å": {"B–H": 1.191}, "Hirshfeld_charge_e": 0.02, "Hirshfeld_spin": 0.05}, {"part": "NHMe", "count": 1, "distances_Å": {"B–N": 1.474}, "Hirshfeld_charge_e": 0.62, "Hirshfeld_spin": 0.84}], "angles_degrees": {"H–B–H": [126], "H–B–N": [117]}, "zero_point_energy_eV": 1.989, "atoms_Å": "B 0.000 0.000 0.000; H 0.468 0.136 1.086; H -1.122 -0.312 -0.247; C 1.127 -0.725 -2.205; N 0.903 0.220 -1.145; H 2.205 -0.872 -2.343; H 0.612 -1.663 -2.011; H 0.748 -0.269 -3.136; H 1.430 1.094 -1.216"}}], "notes_on_the_results": {"doubts": ["The singlet of BH2⁻ lies too close to its triplet to be sure of its spin."]}, "run_times": ["ωB97X-D3(BJ) relaxations of a neutral species, with its vibrations, and its single points in four functionals and with spin–orbit coupling, and its ions at that structure, its Hartree–Fock orbitals and its dipole in small fields, in PySCF, 5 runs (1 to 9 atoms): 6 to 304 s each on 4 vCPUs (AMD EPYC).", "CCSD(T) in a quadruple-zeta basis, in PySCF, 14 runs (1 to 9 atoms): 4 to 88 s each on 4 vCPUs (AMD EPYC, Intel Xeon).", "search over the ions' shapes, conformers and spins, with the learned potential OrbMol-v2, 4 runs (3 to 9 atoms): 17 to 38 s each on 4 vCPUs (AMD EPYC, Intel Xeon).", "ωB97X-D3(BJ) relaxations of a cation, with its vibrations, and its single points in four functionals and with spin–orbit coupling, in PySCF, 5 runs (1 to 9 atoms): 4 to 185 s each on 4 vCPUs (AMD EPYC, Intel Xeon).", "ωB97X-D3(BJ) relaxations of an anion, in PySCF (9 atoms): 107 s on 4 vCPUs (AMD EPYC).", "search over shapes, conformers and spins, with the learned potential OrbMol-v2 (8 atoms): 23 s on 4 vCPUs (AMD EPYC).", "ωB97X-D3(BJ) relaxations of an anion, with its vibrations, and its single points in four functionals and with spin–orbit coupling, in PySCF, 4 runs (1 to 8 atoms): 4 to 220 s each on 4 vCPUs (AMD EPYC)."]}